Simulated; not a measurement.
{"subject": "Diffusion of one Nb adatom at a close-packed step of Fe(110)", "series": ["Adatoms at a close-packed step of Fe(110), in which the adatom changes", "Nb adatoms at a close-packed step of metals' bcc (110) faces, in which the substrate's metal changes"], "substrate": "The cell has Fe₈₀ and one adatom, in 9.91 × 10.70 Å at 90°, and is 24.0 Å high. It was cut from the bcc crystal (a = 2.861 Å in RPBE), with close-packed rows along x, and its lowest 40 atoms are held. The slab is the vicinal (5 4 1) face, whose straight steps have no kinks and lie only four or five rows apart. In RPBE the slab's moments of over 0.3 μB are all parallel. The clean slab was relaxed in each semilocal method, also from one random shake, which found nothing lower by over 0.02 eV. No other reconstruction was tried, whatever the real face does.", "method": {"RPBE": "Plane-wave PAW in the DFT code, with a cutoff of 420 eV (the middle of a smooth one), 3 × 3 k-points centred on Γ, Gaussian smearing of 0.15 eV extrapolated to zero, and a dipole correction. Spin is collinear, with a free moment. Each site and saddle is converged to 0.03 eV/Å on DFT's own forces, and each saddle's DFT curvature along its path is negative or nearly zero, unless a doubt says otherwise. Forces had an SCF tolerance of 1e-6 eV an atom, which is looser than the default. Each energy had the default, and the program's search for lower electronic states. In a magnetic slab that search keeps the order of the slab's moments.", "r²SCAN+rVV10": "Converged in the same way at its own lattice constant (-0.2%), with a cutoff of 510 eV. Its points began at RPBE's, and it had no search of its own for other sites or paths.", "search": "The learned potential PET-OMat-S v1.0.0, corrected to this case's 50 RPBE points, proposed the structures. From 20 unlike places it found 5 sites and traced 6 paths between sites, and 2 exchanges with one surface atom, of which DFT followed the lowest if it came within about 0.6 eV of the hops. Every energy here is DFT's, but which sites a saddle joins, and the stability of each point in other directions, rest on that corrected potential.", "left_out": "The energies have no zero-point or thermal part, and no spin–orbit coupling. The cell is neutral, and the surface has no defects but those named."}, "known_errors": ["Against 5 measured barriers along steps, r²SCAN+rVV10's median error is 35% (0.27 eV), and against 10 measured Ehrlich–Schwoebel barriers it is 0.15 eV (120% of their mean size), with 0.68 eV the worst. PBEsol's are 39% and 136%, and RPBE's 30% and 98%. Always guessing the median measured value would err by 18% and 0.05 eV (44%), so both miss our marks. It was noticed afterwards that one measured descent probably counts from a trap at the step's brink. Counted so, r²SCAN+rVV10's median error falls to 0.10 eV (85%), which still misses. Real steps have kinks, at which descent can be easier. On flat faces, mostly of metals, r²SCAN+rVV10's barriers have a median error of 26% against 87 measurements, which misses our mark of 20%.", "Against 26 measured adsorption energies of metal atoms, nearly all on metals, r²SCAN+rVV10's median error is 26% (0.53 eV; always guessing the measured median gives 15%), and it binds too strongly in 21. That misses our mark of 10%.", "A harder search from other starts, begun on another potential, was made for 7 random cases of this sort (1 slower one had not ended, and may do worse). It changed none of 27 barriers by over 0.03 eV, and 1 more had a value in only one of the searches. Rearranged structures are only met by chance, and it met one over 0.1 eV below the usual search's lowest in none of those cases.", "In 4 random cases at steps, one more layer with a finer k-mesh and more vacuum changed barriers by a mean of 0.02 eV (4% of their mean size) and at most 0.05 eV, and adsorption energies by a mean of 0.01 eV (1% or less of their mean size) and at most 0.01 eV. It changed one case's Ehrlich–Schwoebel barriers by more, from +0.09 to -0.06 eV by a hop, and from -0.07 to -0.16 by exchange. Wider terraces weren't tried. "], "meanings": "An adsorption energy is from the clean slab and the free atom, and is negative where the atom binds. The terrace's hop runs along the step, between the first and second rows behind the edge's own. A barrier for descending counts from the lowest site at the brink, or from the terrace's if the brink has none. An Ehrlich–Schwoebel barrier is the descent's saddle less that of the terrace's hop. In an exchange the adatom takes the place of an atom of the edge, and pushes it out to the step's foot. Exchange on the terrace and along the foot isn't covered, though on some (100) faces it is the terrace's easier move.", "energies_eV": {"barrier for hopping on the terrace": {"RPBE": 0.151, "r²SCAN+rVV10": 0.195}, "barrier for hopping along the step's foot": {"RPBE": 0.183, "r²SCAN+rVV10": 0.208}, "barrier for descending by a hop": {"RPBE": 1.179, "r²SCAN+rVV10": 1.427}, "Ehrlich–Schwoebel barrier, by a hop": {"RPBE": 1.4, "r²SCAN+rVV10": 1.762}, "barrier for descending by exchange": {"RPBE": 0.328, "r²SCAN+rVV10": 0.341}, "Ehrlich–Schwoebel barrier, by exchange": {"RPBE": 0.549, "r²SCAN+rVV10": 0.677}, "energy at the step's foot, from the terrace": {"RPBE": -0.542, "r²SCAN+rVV10": -0.448}, "adsorption energy at the step's foot": {"RPBE": -6.477, "r²SCAN+rVV10": -6.617}}, "rates_per_second": {"about": "At 25, 100, 250 and 400 °C, for crossing one copy of that saddle from the site that its barrier counts from, by transition-state theory with no tunnelling or recrossing. Every method takes RPBE's prefactors, which treat the adatom alone, on a held slab, as a quantum harmonic oscillator. The prefactors haven't been checked against measurements, and an error of 0.1 eV in a barrier changes a rate 49-fold at 25 °C and 5.6-fold at 400 °C.", "hopping on the terrace": {"prefactor": "1.1e12, 1.1e12, 1.1e12, 1.1e12 (from vibrations of 1.1, 2.8 and 6.1 THz at the site, and 2.7 and 6.3 THz across the saddle)", "RPBE": "3.0e9, 9.8e9, 3.8e10, 7.9e10", "r²SCAN+rVV10": "5.4e8, 2.5e9, 1.4e10, 3.7e10"}, "hopping along the step's foot": {"prefactor": "1.6e12, 1.6e12, 1.6e12, 1.6e12 (from vibrations of 1.6, 2.9 and 5.5 THz at the site, and 2.9 and 5.6 THz across the saddle)", "RPBE": "1.3e9, 5.4e9, 2.8e10, 6.8e10", "r²SCAN+rVV10": "4.9e8, 2.5e9, 1.6e10, 4.4e10"}, "descending by a hop": {"prefactor": "1.5e12, 1.5e12, 1.5e12, 1.5e12 (from vibrations of 1.5, 2.2 and 6.0 THz at the site, and 2.3 and 5.8 THz across the saddle)", "RPBE": "1.8e-8, 1.8e-4, 6.6e0, 2.2e3", "r²SCAN+rVV10": "1.1e-12, 8.0e-8, 2.7e-2, 3.1e1"}, "descending by exchange": {"prefactor": "1.1e12, 1.1e12, 1.1e12, 1.1e12 (assumed to be that for hopping on the terrace, so these rates may be tenfold off or more)", "RPBE": "3.1e6, 4.0e7, 7.4e8, 3.8e9", "r²SCAN+rVV10": "1.8e6, 2.7e7, 5.6e8, 3.0e9"}}, "sites_and_saddles_in_RPBE": {"terrace site": {"nearest_neighbours_A": "1 Fe at 2.29, 1 Fe at 2.30, 1 Fe at 2.57, 1 Fe at 2.66", "distance_beyond_the_edge's_row_A": -3.54, "height_over_the_edge's_row_A": 1.74, "most_displaced_atom_of_the_slab": "Fe, by 0.09 Å", "adatom's_Bader_charge_e": 0.49, "adatom's_Hirshfeld_moment_muB_along_the_top_layer's": -1.44, "change_in_the_work_function_eV": -0.55, "atoms_around_the_adatom_A": "Nb 0.00 0.00 0.00; Fe 0.89 0.79 -1.95; Fe -0.78 -1.56 -1.50; Fe -1.61 0.79 -1.84; Fe 1.70 -1.49 -1.40; Fe 0.03 -0.73 -3.68; Fe 0.02 3.08 -2.20; Fe -3.21 -1.48 -1.39; Fe 3.32 0.77 -1.82; Fe 0.18 -3.75 -1.01"}, "saddle on the terrace": {"energy_over_the_terrace_site_eV": 0.151, "nearest_neighbours_A": "1 Fe at 2.22, 1 Fe at 2.24", "distance_beyond_the_edge's_row_A": -3.5, "height_over_the_edge's_row_A": 1.74, "most_displaced_atom_of_the_slab": "Fe, by 0.14 Å", "adatom's_Bader_charge_e": 0.5, "adatom's_Hirshfeld_moment_muB_along_the_top_layer's": -1.35, "change_in_the_work_function_eV": -0.52, "adatom's_rough_share_of_the_motion_along_the_path": 0.96, "atoms_around_the_adatom_A": "Nb 0.00 0.00 0.00; Fe -0.42 0.86 -2.00; Fe 0.51 -1.56 -1.52; Fe -1.96 -1.44 -1.39; Fe 2.04 0.79 -1.82; Fe -2.85 0.83 -1.84; Fe 2.93 -1.48 -1.39; Fe -1.22 -0.70 -3.68; Fe 1.27 -0.69 -3.68; Fe -1.06 -3.73 -1.06; Fe 1.25 3.11 -2.24; Fe -1.24 3.15 -2.22; Fe 1.42 -3.77 -1.00"}, "site at the brink": {"energy_over_the_terrace_site_eV": 0.372, "nearest_neighbours_A": "1 Fe at 2.27, 2 Fe at 2.37", "distance_beyond_the_edge's_row_A": -1.5, "height_over_the_edge's_row_A": 1.73, "most_displaced_atom_of_the_slab": "Fe, by 0.12 Å", "adatom's_Bader_charge_e": 0.48, "adatom's_Hirshfeld_moment_muB_along_the_top_layer's": -1.42, "change_in_the_work_function_eV": -0.49, "atoms_around_the_adatom_A": "Nb 0.00 0.00 0.00; Fe 1.14 0.50 -1.90; Fe -0.46 -1.81 -1.46; Fe -1.40 0.51 -1.84; Fe 1.98 -1.73 -1.37; Fe 0.23 2.76 -2.19; Fe -2.89 -1.76 -1.38; Fe 0.26 -1.04 -3.62; Fe 3.57 0.47 -1.75"}, "saddle of the descent by a hop": {"energy_over_the_terrace_site_eV": 1.551, "nearest_neighbours_A": "1 Fe at 2.13, 1 Fe at 2.17", "distance_beyond_the_edge's_row_A": 0.52, "height_over_the_edge's_row_A": 1.46, "most_displaced_atom_of_the_slab": "Fe, by 0.19 Å", "adatom's_Bader_charge_e": 0.5, "adatom's_Hirshfeld_moment_muB_along_the_top_layer's": -1.22, "change_in_the_work_function_eV": -0.5, "adatom's_rough_share_of_the_motion_along_the_path": 0.9, "atoms_around_the_adatom_A": "Nb 0.00 0.00 0.00; Fe -1.25 0.31 -1.69; Fe 1.40 0.30 -1.63; Fe 0.38 2.52 -1.86; Fe 0.28 -1.32 -3.12; Fe -2.11 2.55 -1.88; Fe -0.43 1.03 -3.75; Fe -3.62 0.22 -1.49; Fe 3.78 0.20 -1.46; Fe -2.22 -1.32 -3.20"}, "saddle of the descent by exchange": {"energy_over_the_terrace_site_eV": 0.699, "nearest_neighbours_A": "1 Fe at 2.32, 1 Fe at 2.36, 1 Fe at 2.38, 1 Fe at 2.72", "distance_beyond_the_edge's_row_A": -1.1, "height_over_the_edge's_row_A": 1.48, "most_displaced_atom_of_the_slab": "Fe, by 0.76 Å", "adatom's_Bader_charge_e": 0.48, "adatom's_Hirshfeld_moment_muB_along_the_top_layer's": -1.23, "change_in_the_work_function_eV": -0.49, "adatom's_rough_share_of_the_motion_along_the_path": 0.19, "atoms_around_the_adatom_A": "Nb 0.00 0.00 0.00; Fe -1.29 0.89 -1.71; Fe 1.26 1.01 -1.72; Fe -0.39 -2.10 -1.05; Fe 2.03 -1.31 -1.25; Fe -2.75 -1.30 -1.23; Fe 0.32 -0.62 -3.34; Fe 0.32 3.24 -2.04; Fe 3.67 0.92 -1.58; Fe -2.16 -0.59 -3.45; Fe -3.75 0.94 -1.60"}, "site at the step's foot": {"energy_over_the_terrace_site_eV": -0.542, "nearest_neighbours_A": "1 Fe at 2.33, 1 Fe at 2.40, 1 Fe at 2.58, 1 Fe at 2.62, 1 Fe at 2.79", "distance_beyond_the_edge's_row_A": 2.37, "height_over_the_edge's_row_A": -0.14, "most_displaced_atom_of_the_slab": "Fe, by 0.11 Å", "adatom's_Bader_charge_e": 0.54, "adatom's_Hirshfeld_moment_muB_along_the_top_layer's": -1.18, "change_in_the_work_function_eV": -0.23, "atoms_around_the_adatom_A": "Nb 0.00 0.00 0.00; Fe 0.68 0.85 -2.06; Fe -0.97 -1.48 -1.63; Fe -0.85 2.42 -0.29; Fe 1.52 -1.46 -1.56; Fe -1.82 0.82 -1.94; Fe 1.59 2.36 -0.33; Fe 3.12 0.82 -1.95; Fe -0.14 -0.68 -3.81; Fe -0.10 -3.72 -1.10; Fe -3.41 -1.43 -1.51; Fe -0.12 3.15 -2.48; Fe -3.31 2.35 -0.29"}, "saddle along the step's foot": {"energy_over_the_terrace_site_eV": -0.359, "nearest_neighbours_A": "1 Fe at 2.27, 1 Fe at 2.29, 1 Fe at 2.57", "distance_beyond_the_edge's_row_A": 2.4, "height_over_the_edge's_row_A": -0.18, "most_displaced_atom_of_the_slab": "Fe, by 0.16 Å", "adatom's_Bader_charge_e": 0.53, "adatom's_Hirshfeld_moment_muB_along_the_top_layer's": -1.08, "change_in_the_work_function_eV": -0.22, "adatom's_rough_share_of_the_motion_along_the_path": 0.93, "atoms_around_the_adatom_A": "Nb 0.00 0.00 0.00; Fe 0.53 -1.49 -1.64; Fe -0.39 0.91 -2.07; Fe 0.60 2.49 -0.26; Fe -1.95 -1.40 -1.51; Fe 2.07 0.85 -1.90; Fe -1.83 2.41 -0.25; Fe -2.84 0.86 -1.92; Fe 2.96 -1.42 -1.47; Fe 3.07 2.41 -0.26; Fe -1.12 -3.68 -1.09; Fe -1.17 -0.65 -3.78; Fe 1.33 -0.63 -3.78; Fe 1.36 -3.70 -1.07; Fe -1.14 3.20 -2.45"}}, "clean_surface": {"work_function_eV": {"RPBE": 4.31, "r²SCAN+rVV10": 4.61}, "largest_Hirshfeld_moment_of_an_atom_muB": {"RPBE": 3.01, "r²SCAN+rVV10": 3.13}}, "free_atom": {"moment_muB": {"RPBE": 5.0, "r²SCAN+rVV10": 5.0}}, "run_times": ["r²SCAN+rVV10 relaxation of a bulk metal in the DFT code (1 atoms): 10 s on 8 vCPUs (AMD EPYC).", "r²SCAN+rVV10 relaxation of a clean slab (80 atoms): 50 s on one H100.", "RPBE relaxation of a bulk metal in the DFT code (1 atoms): 7 s on 8 vCPUs (AMD EPYC).", "RPBE relaxation of a clean slab, 2 runs (80 atoms): 13 to 34 s each on one H100.", "search for sites and paths on the learned potential PET-OMat-S v1.0.0 (81 atoms): 275 s on 8 vCPUs (Intel Xeon).", "RPBE single points that steer the search in the DFT code, 10 runs (81 atoms): 18 to 37 s each on one H100.", "search for sites and paths on the learned potential PET-OMat-S v1.0.0, corrected to the DFT points so far, 3 runs (81 atoms): 341 to 709 s each on 8 vCPUs (AMD EPYC, Intel Xeon).", "RPBE points that settle a minimum, and its search for lower states, in the DFT code, 3 runs (81 atoms): 50 to 79 s each on one H100.", "RPBE points that settle a saddle, and its search for lower states, in the DFT code, 4 runs (81 atoms): 38 to 126 s each on one H100.", "RPBE single point of a clean slab, with the search for lower states, in the DFT code (80 atoms): 22 s on one H100.", "RPBE states of a free atom in the DFT code (1 atoms): 17 s on 8 vCPUs (AMD EPYC).", "RPBE single points for the adatom's vibrations in the DFT code, 6 runs (81 atoms): 30 to 48 s each on one H100.", "r²SCAN+rVV10 single point of a clean slab, with the search for lower states, in the DFT code (80 atoms): 30 s on one H100.", "r²SCAN+rVV10 states of a free atom in the DFT code (1 atoms): 89 s on 8 vCPUs (AMD EPYC).", "r²SCAN+rVV10 points that settle a minimum, and its search for lower states, in the DFT code, 3 runs (81 atoms): 54 to 82 s each on one H100.", "r²SCAN+rVV10 points that settle a saddle, and its search for lower states, in the DFT code, 4 runs (81 atoms): 68 to 266 s each on one H100."]}